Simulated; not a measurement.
{"formula": "Ag2CuBr2Cl", "space_group": "Cmc2_1", "property": "orbital make-up of the electronic states", "method": {"name": "r²SCAN+rVV10, with Löwdin's projections of the states", "program": "our DFT code", "known_error": "In our tests on 61 crystals, our DFT code and VASP agreed within 0.05 eV on a centre and 1 point on a share nine times in ten, but another choice of orbitals often changes a share by 10 to 60% of itself, and typically moves a centre by 0.1 eV, or by 0.3 for an early metal's d and 0.7 for a metal's p."}, "notes": ["Our DFT code projects the states on free atoms' orbitals, made orthogonal by Löwdin's method, and our own script averages over energy, so counts and shares are approximate.", "A shell's centre is the mean energy of the middle 80% of its filled states, over all its element's atoms, and its marks are the means around their 10% and 90% points. Its count includes its share of the bonds, so a formally empty shell has one too.", "Energies are from the valence-band top, and states are counted down to −12 eV, or −17 for Br 4p and Cl 3p. A shell may have gaps between its marks, so its centre is a mean and needn't be a level. Weight in a distant band can pull a mark far out, and the centre too.", "The shares of the highest filled and the lowest empty state are means over any states that are degenerate with them. Those within 0.3 eV can differ, since a flatter band nearby can outweigh that state.", "These states are calculated without spin–orbit coupling, which would split Br 4p.", "The remaining notes are on the crystal's structure and ground state.", "r²SCAN binds monovalent Cu in halides too weakly against divalent Cu and the metal, by 0.3 to 0.5 eV for each Cu atom in our tests against measurement. So it makes the real CuCl, CuBr and CuI unstable, and halides with less Cu too stable.", "r²SCAN+rVV10 puts Cu's and Ag's filled d levels too high, so such a compound's gap is typically 1 to 2 eV too narrow, and can close."], "caution": "Some of these results are doubtful; see the notes after them.", "structure": {"cell": {"a": 14.43, "b": 6.642, "c": 5.668}, "sites": [["Ag", "8b", 0.1637, 0.086, 0], ["Cu", "4a", 0, 0.4369, 0.4489], ["Br", "8b", 0.1561, 0.3067, 0.589], ["Cl", "4a", 0, 0.2461, 0.1049]], "relaxed_in": "r²SCAN+rVV10", "starting_structure": "a calculated one from the Alexandria database"}, "values": {"filled_shells": {"Ag 4d": {"electrons_per_atom": 9.9, "centre_eV": -3.62, "lower_mark_eV": -5.1, "upper_mark_eV": -2.3}, "Cu 3d": {"electrons_per_atom": 9.8, "centre_eV": -1.14, "lower_mark_eV": -3.0, "upper_mark_eV": -0.4}, "Br 4p": {"electrons_per_atom": 5.5, "centre_eV": -3.91, "lower_mark_eV": -5.7, "upper_mark_eV": -1.5}, "Cl 3p": {"electrons_per_atom": 5.6, "centre_eV": -4.81, "lower_mark_eV": -6.1, "upper_mark_eV": -1.7}}, "shares_within_0.3_eV_of_the_valence_band_top_percent": {"Cu 3d": 67, "Br 4p": 14, "Cl 3p": 12, "Ag 4d": 3, "the rest": 4}, "shares_within_0.3_eV_of_the_conduction_band_bottom_percent": {"Br 4p": 10, "Cu 3d": 9, "Cl 3p": 3, "Ag 4d": 2, "the rest": 76}, "shares_of_the_highest_filled_state_percent": {"Cu 3d": 65, "Br 4p": 15, "Cl 3p": 13, "Ag 4d": 4, "the rest": 3}, "shares_of_the_lowest_empty_state_percent": {"Cu 3d": 13, "Br 4p": 9, "Ag 4d": 3, "Cl 3p": 2, "the rest": 74}}, "ground_state": {"method": "r²SCAN+rVV10", "program": "our DFT code", "energy_above_hull_meV_per_atom": 57, "magnetic_order": "none"}, "notes_on_the_results": {"notes": ["The rest of the states lies in shells that aren't named, such as most elements' outer s, or in no orbital, as between the atoms. At the conduction-band bottom it is so large that the named shells are a poor description. Most metals' empty p shells aren't projected on, so their neighbours' counts and shares take in part of that weight.", "The remaining notes are on the crystal's structure and ground state.", "The crystal's relaxation moved far from the starting structure."]}, "run_times": {"this_property": ["Our DFT code, r²SCAN+rVV10 single point with density of states (12 atoms, 5×5×5 k-mesh, 810-point k-mesh for the density of states): 64 s on 16 vCPUs (Intel Xeon)."]}}